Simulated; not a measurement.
{"formula": "SrPd2Sn2", "space_group": "C2/m", "property": "electric field gradients and quadrupole couplings", "method": {"name": "r²SCAN", "program": "our DFT code", "known_error": "In our tests on 74 crystals, 83 quadrupole couplings of various elements lay typically 10% from the measured ones, and within 25% four times in five, though small ones can be far off."}, "notes": ["The gradients are for atoms at rest. Vzz is the tensor's principal value of largest size. A coupling is the size of eQVzz/h, for the isotope's tabulated quadrupole moment Q (Stone, IAEA, INDC(NDS)-0833, 2021).", "Spin–orbit coupling is left out, which can move the gradients at and beside Sn. In our tests it moved some heavy elements' by next to nothing, and Bi's in Bi₂Se₃ by over half.", "The gradient at Pd is what is left of large parts that cancel. In our repeats of gradients over 0.3 × 10²¹ V/m² that passed our other checks, our DFT code's and VASP's sizes differed by over a quarter at 3 of 36 sites of Pd and 12 of 55 of Pt."], "caution": "Some of these results are doubtful; see the notes after them.", "structure": {"cell": {"a": 6.489, "b": 7.091, "c": 5.896, "beta": 118.18}, "sites": [["Sr", "2a", 0, 0, 0], ["Pd", "4h", 0, 0.2055, 0.5], ["Sn", "4i", 0.388, 0, 0.71]], "relaxed_in": "r²SCAN", "starting_structure": "a calculated one from the Alexandria database"}, "values": {"sites": {"Sr": {"Vzz_1e21_V_per_m2": -5.51, "asymmetry": 0.33, "isotope": "87Sr", "quadrupole_coupling_size_MHz": 40.7, "highest_NQR_line_MHz": 6.72}, "Pd": {"Vzz_1e21_V_per_m2": 5.62, "asymmetry": 0.86, "Vzz_axis": "at 65° to its shortest bond (to Sn)", "isotope": "105Pd", "quadrupole_coupling_size_MHz": 89.7, "highest_NQR_line_MHz": 24.3}, "Sn": {"Vzz_1e21_V_per_m2": 15.0, "asymmetry": 0.03}}}, "ground_state": {"method": "r²SCAN", "program": "our DFT code", "energy_above_hull_meV_per_atom": 11, "magnetic_order": "none"}, "notes_on_the_results": {"notes": ["By Löwdin's projections, Pd's d orbitals hold 9.38 electrons, and dxy + dx²−y² − (dxz + dyz)/2 − dz² is −0.08, with z along the axis of Vzz. These counts move charge from anions to cations, so they compare only between sites with like neighbours, and to about 0.03 electron. A positive imbalance makes Vzz more positive, but uneven p orbitals, which aren't counted, often outweigh it.", "At Sr and Sn, a coarser mesh of k-points may change the gradient by up to a quarter, or by 0.04 × 10²¹ V/m² where it is small.", "Where the asymmetry is near 1, Vzz's sign and axis say little.", "The remaining notes are on the crystal's structure and ground state.", "The crystal lies 11 meV per atom above another structure of this formula, one from OQMD in space group P2_1/m."]}, "run_times": {"this_property": ["Our DFT code, r²SCAN single point with electric field gradients, 2 runs (5 atoms): 20 s (3,757 k-points) and 21 s (1,600 k-points) on 16 vCPUs.", "Our DFT code, r²SCAN single point (5 atoms, 800 k-points): 67 s on 4 vCPUs (Intel Xeon).", "Together these used 15 vCPU-minutes."]}}